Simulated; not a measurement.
{"formula": "AgGaS2", "space_group": "I-42d", "property": "the electronic and static permittivities, Born charges and optical vibrations at Γ", "method": {"name": "the dielectric response, starting from the crystal as relaxed in RPBE", "program": "our DFT code", "run_in": "RPBE", "as_run": ["Our DFT code calculated the response to a field and the vibrations at Γ by perturbation theory in RPBE, for the relaxed crystal. The k-mesh may be coarse for the vibrations. It wasn't refined further, since a small error in their forces would change the static permittivity by under 4%."], "by_quantity": ["birefringence: RPBE, of the electrons alone, at long wavelengths; in size", "refractive index: RPBE, of the electrons alone, at long wavelengths"], "in_general": "Perturbation theory gives the electronic permittivity and, except in most magnets, the Born charges. Where it can't take the ground state's functional, another stands in. Harmonic vibrations give the ions' part. Against measurements, r²SCAN's electronic permittivity was typically 5% off (HSE06's 2%), at worst 31% high or 66% low, and the top frequency 3%. Across 120 crystals, r²SCAN's static permittivity was typically 4% off below 20, and 21% above. Our DFT code gives the electrons' response and force constants. A repeat uses VASP. Our own scripts take slopes where runs give only forces or Berry phases, impose symmetry and sum rules, find the modes, and apply Gonze and Lee's formulas.", "caveats": ["In our tests r²SCAN's ε∞ was 7% above measurement in GaAs, but 29% in Cu₂O, whose band edge has d states."]}, "notes": ["Our DFT code calculated the response to a field and the vibrations at Γ by perturbation theory in RPBE, for the relaxed crystal. The k-mesh may be coarse for the vibrations. It wasn't refined further, since a small error in their forces would change the static permittivity by under 4%."], "caution": "Some of these results are doubtful; see the notes after them.", "values": {"electronic_permittivity": 6.94, "static_permittivity": 10.8, "refractive_index": 2.635, "birefringence": 0.037, "lowest_optical_vibration_at_Γ_in_cm⁻¹": 36, "highest_vibration_at_Γ_without_the_longitudinal_shift_in_cm⁻¹": 321, "highest_vibration_at_Γ_with_the_longitudinal_shift_in_cm⁻¹": 354}, "structure": {"cell": {"a": 5.872, "c": 10.713}, "sites": [["Ag", "4a", 0, 0, 0], ["Ga", "4b", 0, 0, 0.5], ["S", "8d", 0.2899, 0.25, 0.125]], "relaxed_in": "RPBE", "starting_structure": "a measured one from the Crystallography Open Database"}, "notes_on_the_results": {"notes": ["Electronic permittivity ε∞, with the ions held: 7.01 in the plane of a and b and 6.81 along c, with a mean of 6.94. Well below the gap and above the vibrations, the mean gives a refractive index of 2.635, and the birefringence is 0.037, with the lower index for a field along c. In RPBE, whose gaps are usually too narrow, the least direct gap is only 0.97 eV, so the index and the figures that follow from it may be too large. In our tests r²SCAN's ε∞ was 7% above measurement in GaAs, but 29% in Cu₂O, whose band edge has d states.", "Born charges in e, as means over directions: Ag +1.20, Ga +2.81, S −2.00 (principal values −2.92, −1.75 and −1.33).", "Static permittivity, with the ions free and the cell held: 10.8 in the plane of a and b and 10.8 along c, with a mean of 10.8. Of the 3.85 that the ions add to the mean, 1.16 comes from the vibration at 284 cm⁻¹ (kinetic energy 57% S and 42% Ga), 0.85 from that at 185 cm⁻¹ (80% S and 16% Ga) and 0.44 from that at 320 cm⁻¹ (82% S and 18% Ga). The lowest vibration that adds 0.1 or more is at 84 cm⁻¹ (48% Ag, 38% Ga and 14% S), and adds 0.36. The polar vibrations' mean frequency, weighted by what each adds and taken over inverse squares, is 169 cm⁻¹. That leaves out those under 56 cm⁻¹, which together add only 0.09.", "Optical vibrations at Γ, without the longitudinal shift, in cm⁻¹: 36* (×2), 51, 56*, 84* (×2), 144* (×2), 178, 185*, 193* (×2), 218, 258, 284* (×2), 294, 320*, 321* (×2), 321. Those marked * are infrared-active. The lowest one's kinetic energy is 85% Ag and 11% S, and the highest one's 100% S. With the field that a long polar wave brings, the highest frequency in any direction is 354 cm⁻¹, and that vibration's kinetic energy is 77% S and 23% Ga."], "on_the_method": {"caveats": ["In RPBE, whose gaps are usually too narrow, the least direct gap is only 0.97 eV, so the index and the figures that follow from it may be too large."]}}, "run_times": {"this_calculation": ["Our DFT code, RPBE DFPT Γ-point phonons, permittivity and Born charges with their ground state (8 atoms, 147 k-points, 864-point non-uniform k-mesh for the field's response in a reduced basis): 6.0 min on 16 vCPUs (Intel Xeon)."]}}